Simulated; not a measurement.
{"material": "amorphous SiO₂/largely crystalline HfO₂ with an oxide layer of 75% Zr and 25% Lu", "family": "dipole layers between amorphous silica and largely crystalline hafnia", "design": {"dopant": "Zr", "codopant": "Lu", "share": 25}, "added_cations_1e14_per_cm2": {"Lu": 1.81, "Zr": 5.44}, "method": "Learned potentials made this structure. NEP89 quenched the two films, and PET-MAD relaxed them, and then, with every mass set to 25 u, melted the middle of the stack at 5000 K, held it at 3200 K for 4.5 ps, cooled it to 1400 K in 9 ps and then to 100 K, and relaxed it. r²SCAN at 500 eV (PAW, Γ point, dipole correction) then relaxed it for up to 12 steps, towards 0.12 eV/Å. Atoms tagged 0 stayed where the potentials put them, and those tagged 2 moved as one body. The undoped stacks' and crystalline oxides' values were calculated beforehand in the DFT code, with the same PAW files. A threshold shift is the vacuum step of a blank, which is the same stack with a layer of HfO₂, less this stack's.", "check_against_measurements": "This method missed its check: for six elements, differences between mean shifts were 0.32 V off, where 0.25 was allowed and predicting no change gives 0.44. That supports a large change's direction, and not its size. The other quantities are unchecked. No measured shift was compared for Lu. No measured shift was compared for Zr.", "limits": "There is no silicon channel, gate metal or fixed charge, and the layer was put at the interface by hand. The potentials have no explicit long-range electrostatics. PET-MAD's energies favour large dipoles more than r²SCAN's do, so it probably exaggerates differences between layers. The slab's free faces can set its gap. The melt's height is fixed by an assumed volume for each oxide, which the added thickness mostly repeats.", "note": "This is one small glass. Its step scatters from glass to glass by 0.6 to 1.2 V, depending on the layer, so only the mean of many is a prediction. A state's shares are as the DFT code divides it among the atoms, and another division would give other shares.", "zero_of_the_shifts": "The blank only adds HfO₂ to HfO₂, which should shift nothing, yet its vacuum step lies 0.26 ± 0.05 V from that of the stack with no layer, for an unknown cause. So the zero of these shifts is unsure by about that much, and those from the blank were mostly more negative than the measured ones. This layer's mean shift is negative from the blank and positive from the stack with no layer, so the calculation doesn't show which way it moves a threshold.", "threshold_shift_of_all_cells_V": {"mean": -0.093, "standard_error": 0.061, "cells": 127, "mean_from_the_stack_with_no_layer": 0.165}, "r2SCAN": {"vacuum_step_hafnia_less_silica_eV": -1.091, "slab_gap_eV": 3.766, "highest_filled_state_shares": {"O": 0.89, "Si": 0.01, "Hf": 0.0, "Zr": 0.01, "Lu": 0.1}, "lowest_empty_state_shares": {"O": 0.36, "Si": 0.0, "Hf": 0.13, "Zr": 0.49, "Lu": 0.01}, "threshold_shift_V": -0.469, "largest_force_left_eV_per_angstrom": 0.118, "dopants": {"Lu": {"effective_coordination_number": 5.47, "oxygen_bond_angstrom": 2.24, "share_of_its_oxygens_on_Si": 0.45, "share_of_its_oxygens_on_Hf": 0.27}, "Zr": {"effective_coordination_number": 5.35, "oxygen_bond_angstrom": 2.085, "share_of_its_oxygens_on_Si": 0.38, "share_of_its_oxygens_on_Hf": 0.42}}, "Si_O_Si_bridges": 43, "oxygens_on_one_Si": 10, "O_O_bonds": 0}, "structure_from_the_learned_potentials": {"cell_angstrom": [10.5, 10.5, 29.0], "elements": "O O Si O O O O Si Si O O Si O O O Si O O Si Si Si O O Si O O O Si O O Si Si O O O O O Si Si O O O Si Si O O Si O O Si O O O O O O O O O Si O Si Si O O O O Si Si O O Si O Hf O Hf O Hf Hf O O Hf Hf O O O O Hf O O O O O O O Hf O Hf O Hf O Hf O O Hf O O Hf O O O Hf O Hf O O O O O Hf O O O Hf O O O O Hf Hf O Hf Hf Hf O O O Hf O O O O O Hf Zr Lu O O Zr O O O O O Zr O O Zr O O Zr O Zr O Lu O O", "tags": "01110100010100111001001000001100110001001010111011101010000110101111011111221112112122221122211211111212211122222222111112111212122112122221122211111111111111111111111", "positions_angstrom": [[2.293, 9.936, 7.126], [7.928, 2.08, 11.348], [4.981, 9.367, 10.642], [3.147, 5.362, 10.805], [10.026, 10.475, 7.331], [9.47, 6.026, 12.09], [7.614, 9.796, 6.022], [3.198, 8.731, 6.531], [0.568, 2.601, 8.599], [4.19, 10.428, 9.634], [9.346, 1.275, 5.234], [2.9, 9.663, 12.892], [1.461, 1.271, 8.606], [9.196, 4.045, 5.365], [5.024, 1.593, 12.405], [6.429, 6.684, 9.685], [4.694, 4.118, 12.549], [6.15, 9.936, 8.178], [1.002, 10.329, 8.025], [4.478, 5.509, 11.771], [3.392, 6.002, 7.407], [3.493, 7.612, 7.684], [8.831, 4.688, 14.268], [0.441, 7.893, 5.731], [5.853, 1.203, 6.216], [0.282, 7.858, 7.373], [1.754, 5.787, 7.474], [6.083, 5.442, 6.673], [8.008, 6.979, 10.037], [6.309, 10.448, 10.649], [0.398, 6.431, 8.183], [9.341, 2.633, 6.154], [5.791, 5.684, 10.798], [3.893, 2.921, 10.323], [2.081, 8.043, 5.459], [0.166, 2.857, 7.057], [4.703, 9.292, 6.05], [3.063, 4.16, 9.678], [6.062, 10.117, 6.561], [10.09, 9.16, 5.15], [2.559, 2.519, 12.548], [6.029, 2.026, 8.677], [3.606, 7.314, 14.248], [9.2, 10.286, 5.926], [0.921, 9.438, 9.399], [1.573, 3.747, 9.214], [0.397, 9.707, 10.907], [9.614, 5.577, 7.587], [9.92, 0.461, 10.988], [4.0, 2.752, 11.966], [9.824, 2.645, 9.623], [6.267, 6.156, 8.116], [4.245, 6.63, 12.908], [4.55, 5.86, 6.206], [1.634, 9.993, 11.941], [10.116, 6.56, 5.219], [7.469, 5.895, 5.9], [5.995, 3.833, 6.677], [8.076, 2.392, 7.134], [5.66, 0.567, 9.229], [4.167, 9.221, 11.992], [9.087, 5.544, 6.011], [9.509, 2.024, 11.093], [3.85, 4.76, 8.377], [9.977, 8.437, 11.341], [2.368, 8.333, 13.717], [5.503, 8.008, 9.987], [9.471, 6.987, 10.799], [6.465, 2.39, 7.159], [10.21, 2.67, 12.401], [0.158, 6.524, 9.756], [9.15, 6.168, 13.694], [3.378, 6.939, 18.845], [8.054, 0.535, 19.748], [4.566, 0.4, 21.841], [8.058, 1.662, 23.42], [0.89, 10.129, 18.286], [1.109, 5.464, 19.322], [3.022, 2.951, 17.937], [6.304, 2.813, 23.849], [4.885, 1.554, 17.935], [6.553, 8.365, 18.378], [9.804, 4.248, 22.317], [7.77, 1.736, 17.984], [4.566, 5.65, 21.835], [9.811, 0.371, 23.794], [1.055, 0.405, 21.836], [4.56, 6.909, 23.417], [8.867, 9.346, 15.539], [7.804, 4.298, 18.222], [9.814, 8.063, 23.847], [8.062, 8.378, 22.033], [4.563, 8.377, 22.028], [10.328, 5.078, 17.635], [4.697, 4.183, 18.209], [4.559, 1.662, 23.42], [6.286, 4.376, 20.24], [4.488, 5.581, 19.685], [8.168, 9.763, 18.094], [6.269, 2.973, 18.647], [6.361, 9.662, 20.143], [1.056, 1.663, 23.418], [2.645, 9.407, 16.415], [1.055, 3.129, 22.027], [1.057, 6.913, 23.413], [9.646, 1.831, 19.765], [1.044, 2.605, 18.421], [9.58, 3.183, 18.105], [6.315, 0.372, 23.791], [4.558, 3.124, 22.025], [2.808, 5.62, 23.779], [9.811, 9.5, 22.32], [8.054, 5.655, 21.836], [2.807, 4.243, 22.314], [8.056, 3.128, 22.029], [1.05, 5.653, 21.833], [6.289, 1.676, 20.133], [2.755, 4.524, 20.179], [6.917, 9.652, 13.179], [9.957, 8.58, 18.449], [0.858, 7.431, 19.407], [2.808, 8.06, 23.845], [3.142, 1.883, 16.215], [4.605, 0.394, 19.678], [9.811, 4.654, 20.101], [6.309, 5.62, 23.793], [6.13, 6.793, 19.55], [6.308, 8.062, 23.85], [2.499, 8.624, 18.293], [6.314, 9.495, 22.322], [8.066, 0.405, 21.838], [1.042, 0.941, 19.755], [7.941, 5.623, 19.725], [6.307, 4.247, 22.319], [6.281, 10.446, 15.862], [9.806, 2.814, 23.847], [2.808, 0.371, 23.787], [8.06, 6.91, 23.421], [2.807, 2.812, 23.845], [3.321, 0.191, 14.082], [9.735, 9.743, 20.21], [1.06, 8.38, 22.023], [9.805, 5.621, 23.789], [2.811, 9.496, 22.32], [4.221, 0.049, 16.107], [1.978, 1.944, 14.408], [7.828, 7.05, 13.865], [2.986, 1.719, 19.646], [8.196, 0.624, 16.116], [4.614, 9.44, 18.103], [4.743, 8.316, 14.84], [10.422, 6.772, 14.556], [6.657, 7.623, 16.652], [2.829, 9.703, 20.086], [6.867, 8.467, 14.801], [2.232, 4.821, 17.578], [0.9, 3.811, 15.009], [1.085, 5.567, 15.952], [2.831, 6.31, 15.228], [0.695, 7.851, 16.956], [6.855, 0.983, 12.604], [9.476, 2.333, 16.321], [9.58, 2.904, 14.282], [8.468, 7.324, 18.889], [0.573, 9.056, 15.132], [0.355, 0.664, 14.669], [7.903, 1.649, 14.315]]}, "structure_after_r2SCAN": {"cell_angstrom": [10.5, 10.5, 29.0], "elements": "O O Si O O O O Si Si O O Si O O O Si O O Si Si Si O O Si O O O Si O O Si Si O O O O O Si Si O O O Si Si O O Si O O Si O O O O O O O O O Si O Si Si O O O O Si Si O O Si O Hf O Hf O Hf Hf O O Hf Hf O O O O Hf O O O O O O O Hf O Hf O Hf O Hf O O Hf O O Hf O O O Hf O Hf O O O O O Hf O O O Hf O O O O Hf Hf O Hf Hf Hf O O O Hf O O O O O Hf Zr Lu O O Zr O O O O O Zr O O Zr O O Zr O Zr O Lu O O", "tags": "01110100010100111001001000001100110001001010111011101010000110101111011111221112112122221122211211111212211122222222111112111212122112122221122211111111111111111111111", "positions_angstrom": [[2.293, 9.936, 7.126], [7.955, 2.007, 11.587], [4.849, 9.306, 10.521], [3.189, 5.282, 10.81], [10.026, 10.475, 7.331], [9.257, 5.825, 11.906], [7.614, 9.796, 6.022], [3.198, 8.731, 6.531], [0.568, 2.601, 8.599], [4.118, 10.427, 9.532], [9.346, 1.275, 5.234], [2.683, 9.408, 12.719], [1.461, 1.271, 8.606], [9.196, 4.045, 5.365], [4.842, 1.386, 12.294], [6.408, 6.697, 9.659], [4.864, 3.962, 12.407], [6.15, 9.936, 8.178], [1.002, 10.329, 8.025], [4.532, 5.397, 11.759], [3.392, 6.002, 7.407], [3.493, 7.612, 7.684], [8.456, 4.322, 13.929], [0.441, 7.893, 5.731], [5.853, 1.203, 6.216], [0.282, 7.858, 7.373], [1.754, 5.787, 7.474], [6.083, 5.442, 6.673], [7.979, 7.05, 9.938], [6.211, 10.368, 10.586], [0.398, 6.431, 8.183], [9.341, 2.633, 6.154], [5.827, 5.717, 10.812], [3.825, 2.827, 10.272], [2.081, 8.043, 5.459], [0.166, 2.857, 7.057], [4.703, 9.292, 6.05], [3.056, 4.119, 9.66], [6.062, 10.117, 6.561], [10.09, 9.16, 5.15], [2.559, 2.671, 12.602], [6.029, 2.026, 8.677], [3.263, 7.062, 14.146], [9.2, 10.286, 5.926], [0.89, 9.382, 9.357], [1.554, 3.761, 9.192], [0.255, 9.605, 10.824], [9.614, 5.577, 7.587], [9.691, 0.287, 10.786], [3.968, 2.682, 11.926], [9.832, 2.587, 9.664], [6.267, 6.156, 8.116], [4.193, 6.415, 12.965], [4.55, 5.86, 6.206], [1.45, 10.002, 11.863], [10.116, 6.56, 5.219], [7.469, 5.895, 5.9], [5.995, 3.833, 6.677], [8.076, 2.392, 7.134], [5.602, 0.563, 9.193], [3.929, 9.008, 11.775], [9.087, 5.544, 6.011], [9.488, 1.867, 11.091], [3.85, 4.76, 8.377], [9.933, 8.311, 11.354], [2.092, 8.04, 13.419], [5.423, 7.981, 9.859], [9.399, 6.901, 10.735], [6.465, 2.39, 7.159], [10.333, 2.274, 12.417], [0.145, 6.485, 9.749], [8.79, 5.841, 13.479], [2.747, 6.454, 18.665], [7.492, 0.024, 19.507], [3.957, -0.152, 21.567], [7.449, 1.11, 23.146], [0.268, 9.649, 18.001], [0.529, 5.002, 19.113], [2.432, 2.47, 17.665], [5.695, 2.261, 23.575], [4.347, 1.013, 17.648], [5.984, 7.863, 18.117], [9.195, 3.696, 22.044], [7.277, 1.278, 17.765], [3.956, 5.098, 21.562], [9.202, -0.181, 23.52], [0.446, -0.147, 21.563], [3.951, 6.357, 23.143], [8.478, 8.873, 15.466], [7.218, 3.821, 17.959], [9.205, 7.511, 23.573], [7.452, 7.826, 21.76], [3.954, 7.825, 21.755], [9.805, 4.643, 17.412], [4.126, 3.656, 17.944], [3.95, 1.11, 23.146], [5.687, 3.846, 19.97], [3.875, 5.055, 19.408], [7.577, 9.281, 17.865], [5.702, 2.465, 18.376], [5.778, 9.126, 19.888], [0.447, 1.11, 23.145], [2.106, 9.066, 16.175], [0.446, 2.577, 21.753], [0.448, 6.361, 23.14], [9.089, 1.307, 19.553], [0.487, 2.167, 18.254], [9.042, 2.752, 17.937], [5.706, -0.18, 23.518], [3.949, 2.572, 21.751], [2.198, 5.068, 23.505], [9.202, 8.948, 22.047], [7.445, 5.103, 21.563], [2.198, 3.691, 22.041], [7.446, 2.576, 21.755], [0.441, 5.101, 21.56], [5.701, 1.151, 19.855], [2.169, 3.99, 19.926], [6.609, 9.386, 13.055], [9.368, 8.07, 18.155], [0.224, 6.951, 19.177], [2.199, 7.508, 23.571], [2.575, 1.471, 15.956], [4.03, -0.136, 19.409], [9.205, 4.134, 19.833], [5.7, 5.068, 23.519], [5.523, 6.256, 19.226], [5.699, 7.51, 23.577], [1.916, 8.137, 18.008], [5.705, 8.943, 22.049], [7.457, -0.148, 21.564], [0.483, 0.431, 19.497], [7.326, 5.132, 19.459], [5.698, 3.695, 22.046], [5.891, 10.056, 15.708], [9.197, 2.262, 23.573], [2.199, -0.181, 23.514], [7.451, 6.358, 23.147], [2.198, 2.26, 23.571], [3.056, -0.059, 13.892], [9.133, 9.188, 19.939], [0.451, 7.828, 21.749], [9.196, 5.069, 23.515], [2.202, 8.944, 22.046], [3.779, -0.358, 15.912], [1.546, 1.601, 14.032], [7.462, 6.723, 13.637], [2.434, 1.187, 19.347], [7.799, 0.203, 15.987], [4.067, 8.909, 17.852], [4.292, 8.157, 14.788], [10.029, 6.419, 14.38], [6.179, 7.141, 16.377], [2.215, 9.202, 19.808], [6.484, 8.106, 14.632], [1.715, 4.385, 17.367], [0.462, 3.426, 14.862], [0.661, 5.191, 15.776], [2.419, 6.059, 15.062], [0.274, 7.354, 16.742], [6.656, 0.738, 12.53], [9.051, 1.95, 16.139], [9.18, 2.532, 14.121], [7.873, 6.833, 18.644], [0.173, 8.689, 14.927], [-0.124, 0.262, 14.435], [7.473, 1.344, 14.289]]}, "run_times": ["melt and quench of 2 cells with the learned potential PET-MAD, 64 runs (167 atoms): 2,313 to 8,141 s each on 4 vCPUs (AMD EPYC, Intel Xeon).", "r²SCAN relaxation, 128 runs (167 atoms): 123 to 738 s each on 16 vCPUs (AMD EPYC, Intel Xeon).", "HSE06 single point, 4 runs (167 atoms): 659 to 696 s each on 16 vCPUs (AMD EPYC)."]}